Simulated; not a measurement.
{"formula": "TiGe2", "space_group": "Fddd", "property": "shifts of the vibrations at Γ with pressure", "method": {"name": "harmonic modes at Γ, from force constants by perturbation theory in r²SCAN, in cells with 2% less and more volume, with the shape and atoms relaxed", "program": "The DFT code, with our own scripts for the modes and their slopes", "known_error": "In our only test on a metal, Sb, the slope was nearly twice the measured one, while in 14 insulators without moments, half of 62 measured slopes, all under 10 cm⁻¹ per GPa, were met within 0.4."}, "notes": ["A Grüneisen parameter is −d ln ν/d ln V, and a slope is that times the frequency over the bulk modulus, both at zero pressure and 0 K.", "In our tests, two codes' Grüneisen parameters differed by up to 0.15 for lines above 170 cm⁻¹, and mostly by up to 0.4 for those from 90 to 150, and none under 90 was compared. For a line near 90 cm⁻¹ that pressure softens fast, they were −5.9 and −4.4.", "The k-points can move a metal's low modes far: in our tests a denser mesh raised one by half in one metal, and made a large imaginary one real in another.", "The remaining notes are on the crystal's structure and ground state.", "A real form can lie above another if it is made at high pressure or temperature. DFT can also misrank two forms, as r²SCAN puts rutile above anatase, and hcp Co above bcc."], "caution": "Some of these results are doubtful; see the notes after them.", "structure": {"origin_choice": 2, "cell": {"a": 5.031, "b": 8.618, "c": 8.755}, "sites": [["Ti", "8a", 0.125, 0.125, 0.125], ["Ge", "16f", 0.125, 0.4572, 0.125]], "relaxed_in": "r²SCAN", "starting_structure": "a calculated one from the Materials Project"}, "values": {"highest_mode_slope_cm-1_per_GPa": 4.2, "highest_mode_gruneisen_parameter": 1.61, "least_gruneisen_parameter_of_modes_from_50_cm-1": 0.8, "modes": [{"frequency_cm-1": 99, "symmetry": "B3u", "allowed_in": "infrared", "gruneisen_parameter": 2.2, "slope_cm-1_per_GPa": 1.8, "kinetic_energy_and_motion": "Ge 81%, Ti 19%"}, {"frequency_cm-1": 133, "symmetry": "B2g", "allowed_in": "Raman", "gruneisen_parameter": 0.8, "slope_cm-1_per_GPa": 0.9, "kinetic_energy_and_motion": "Ge 90%"}, {"frequency_cm-1": 142, "symmetry": "Ag", "allowed_in": "Raman", "gruneisen_parameter": 2.4, "slope_cm-1_per_GPa": 2.8, "kinetic_energy_and_motion": "Ge 100%; stretches Ge–Ge"}, {"frequency_cm-1": 144, "symmetry": "B3g", "allowed_in": "Raman", "gruneisen_parameter": 2.1, "slope_cm-1_per_GPa": 2.5, "kinetic_energy_and_motion": "Ge 98%"}, {"frequency_cm-1": 145, "symmetry": "B1u", "allowed_in": "infrared", "gruneisen_parameter": 2.0, "slope_cm-1_per_GPa": 2.4, "kinetic_energy_and_motion": "Ge 90%; stretches Ge–Ge"}, {"frequency_cm-1": 146, "symmetry": "B1g", "allowed_in": "Raman", "gruneisen_parameter": 1.1, "slope_cm-1_per_GPa": 1.4, "kinetic_energy_and_motion": "Ge 73%, Ti 27%"}, {"frequency_cm-1": 181, "symmetry": "B3g", "allowed_in": "Raman", "gruneisen_parameter": 1.69, "slope_cm-1_per_GPa": 2.6, "kinetic_energy_and_motion": "Ge 71%, Ti 29%; stretches Ge–Ge"}, {"frequency_cm-1": 183, "symmetry": "Au", "allowed_in": "neither Raman nor infrared", "gruneisen_parameter": 2.1, "slope_cm-1_per_GPa": 3.2, "kinetic_energy_and_motion": "Ge 100%; stretches Ge–Ge"}, {"frequency_cm-1": 203, "symmetry": "B2g", "allowed_in": "Raman", "gruneisen_parameter": 3.02, "slope_cm-1_per_GPa": 5.1, "kinetic_energy_and_motion": "Ti 90%; stretches Ti–Ge"}, {"frequency_cm-1": 214, "symmetry": "B1g", "allowed_in": "Raman", "gruneisen_parameter": 1.87, "slope_cm-1_per_GPa": 3.4, "kinetic_energy_and_motion": "Ge 92%; stretches Ge–Ge"}, {"frequency_cm-1": 225, "symmetry": "B2u", "allowed_in": "infrared", "gruneisen_parameter": 1.7, "slope_cm-1_per_GPa": 3.2, "kinetic_energy_and_motion": "Ti 75%, Ge 25%; stretches Ti–Ge"}, {"frequency_cm-1": 258, "symmetry": "B3u", "allowed_in": "infrared", "gruneisen_parameter": 1.63, "slope_cm-1_per_GPa": 3.5, "kinetic_energy_and_motion": "Ti 57%, Ge 43%; stretches Ti–Ge"}, {"frequency_cm-1": 277, "symmetry": "B3g", "allowed_in": "Raman", "gruneisen_parameter": 1.71, "slope_cm-1_per_GPa": 4.0, "kinetic_energy_and_motion": "Ti 69%, Ge 31%; stretches Ti–Ge"}, {"frequency_cm-1": 296, "symmetry": "B1u", "allowed_in": "infrared", "gruneisen_parameter": 1.49, "slope_cm-1_per_GPa": 3.7, "kinetic_energy_and_motion": "Ti 65%, Ge 35%; stretches Ti–Ge"}, {"frequency_cm-1": 311, "symmetry": "B1g", "allowed_in": "Raman", "gruneisen_parameter": 1.61, "slope_cm-1_per_GPa": 4.2, "kinetic_energy_and_motion": "Ti 65%, Ge 35%; stretches Ti–Ge"}], "bulk_modulus_GPa": 119, "percent_change_of_axes_for_1_percent_of_volume": {"a": 0.38, "b": 0.42, "c": 0.2}}, "ground_state": {"method": "r²SCAN", "program": "dft", "energy_above_hull_meV_per_atom": 48, "magnetic_order": "none"}, "notes_on_the_results": {"notes": ["If it's really a metal, free electrons largely hide the infrared lines.", "A separate calculation of its harmonic spectrum, by frozen waves, found no imaginary mode at its own wavevectors.", "The remaining notes are on the crystal's structure and ground state.", "Another structure of this formula, one built by analogy with a form of HfGe₂, in space group Cmcm, lies 10 meV per atom below the crystal."]}, "run_times": {"this_property": ["r²SCAN relaxation in a fixed cell, 6 runs (6 atoms, 10×10×10 k-mesh): from 10 s to 15 s (both of those: 3 steps) on 16 vCPUs (AMD EPYC), summing to 72 s.", "r²SCAN DFPT Γ-point phonons with their ground state, 3 runs (6 atoms, 10×10×10 k-mesh): 4.5 to 5.5 min each on 16 vCPUs (AMD EPYC), summing to 15 min.", "Together these used 4.4 vCPU-hours."]}}